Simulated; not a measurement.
{"formula": "ScRhSb2", "space_group": "P-3m1", "property": "Mössbauer parameters", "of": {"nucleus": "121Sb"}, "method": {"name": "r²SCAN", "program": "dft", "known_error": "In our tests its isomer shifts missed 16 measured ones by 0.5 mm/s on average, and its quadrupole couplings missed 83 measured ones of various elements, three of them Sb's, by 10% in the median."}, "notes": ["The parameters are for atoms at rest. Velocities are for the γ ray of 37.13 keV. The coupling is eQVzz, for the ground level's tabulated quadrupole moment Q of −543 mb (Stone, IAEA, INDC(NDS)-0833, 2021).", "The isomer shift is against InSb, from the density at the nucleus by a straight line that is fitted to the measured shifts of 16 sites. In our tests that line put InSb itself at +0.47 mm/s, and not at zero. How well it ranks similar crystals hasn't been tested.", "Spin–orbit coupling is left out, which can move the gradients at and beside Sb. In our tests it moved some heavy elements' by next to nothing, and Bi's in Bi₂Se₃ by over half."], "structure": {"cell": {"a": 4.196, "c": 5.825}, "sites": [["Sc", "1a", 0, 0, 0], ["Rh", "1b", 0, 0, 0.5], ["Sb", "2d", "1/3", "2/3", 0.2932]], "relaxed_in": "r²SCAN", "starting_structure": "a calculated one from the Open Quantum Materials Database"}, "values": {"sites": {"Sb": {"isomer_shift_mm_per_s": 1.07, "quadrupole_coupling_mm_per_s": -3.06, "Vzz_1e21_V_per_m2": 6.97, "asymmetry": 0, "Vzz_axis": "along c"}}}, "ground_state": {"method": "r²SCAN", "program": "dft", "energy_above_hull_meV_per_atom": 65, "magnetic_order": "none"}, "notes_on_the_results": {"notes": ["By Löwdin's projections, Sb's valence shell holds 1.61 s and 3.60 p electrons, of which the p orbital along the axis of Vzz holds 1.18 electrons, and the two across it 1.21 each on average. These counts move charge from anions to cations, so they compare only between sites with like neighbours, and to about 0.03 electron. In our tests an imbalance of under 0.2 electron followed the gradient poorly. In a few test crystals an s electron was worth about −19 mm/s of shift, and a p electron +1."]}, "run_times": {"this_property": ["r²SCAN single point with electric field gradients, 2 runs (4 atoms): 12 s (5,600 k-points) and 19 s (13,851 k-points) on 16 vCPUs (AMD EPYC).", "r²SCAN single point (4 atoms, 2,916 k-points): 26 s on 4 vCPUs (AMD EPYC).", "Together these used 10 vCPU-minutes."]}}